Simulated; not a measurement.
{"formula": "Sr(NO3)2", "space_group": "Pa-3", "property": "relaxed structure and formation energy", "method": {"name": "r²SCAN", "program": "dft", "known_error": "On oxides and halides in our tests, it missed measured formation enthalpies by 0.07 eV per atom and volumes by 1% on average. Its competing phases and elements may have used any of our builds. Put on one zero, their energies agreed within 0.13 meV per atom in nine of ten, but about one magnetic run in fifty ended in another state."}, "notes": ["A learned potential took the relaxation's first steps, and DFT finished it. No distortion of lower symmetry was looked for, except any that an order of spins or orbitals brings, so the crystal may be unstable against one.", "The hull is built from a list of measured and predicted phases of these elements, in the same method. Most of those were relaxed by a learned potential and then loosely by DFT, which in a few left the potential's cell as it was.", "The formation energy is relative to fcc Sr (ferromagnetic in r²SCAN, unlike the real metal; the moments lower that metal by about 8 meV per Sr atom), N₂ molecules and O₂ molecules.", "Our list of phases has no other structure of this formula, so none was compared.", "The gap in r²SCAN is typically 20 to 30% too narrow, by our tests."], "values": {"formation_energy_eV_per_atom": -1.171, "energy_above_hull_meV_per_atom": 0, "cohesive_energy_eV_per_atom": 4.33, "band_gap_eV": 4.4, "gap_is_direct": true, "least_direct_gap_eV": 4.4, "density_g_per_cm3": 3.0, "volume_Å3_per_atom": 13.02, "magnetic_order": "none", "dimensions_of_bonding": 3, "is_polar": false, "nearest_neighbours_Å": {"N–O": 1.25, "Sr–O": 2.71}, "neighbours": {"Sr": "12 O (6 at 2.71 and 6 at 2.82 Å) [distorted SrO₁₂ cuboctahedron]", "N": "3 O at 1.25 Å", "O": "1 N at 1.25 Å and 2 Sr at 2.71 and 2.82 Å"}, "lowest_mixture_of_other_formulas": [{"formula": "N2O4", "space_group": "Im-3", "share_of_atoms": 0.667, "formation_energy_eV_per_atom": -0.176, "structure_is_from": "the Materials Project"}, {"formula": "SrO2", "space_group": "C2/c", "share_of_atoms": 0.333, "formation_energy_eV_per_atom": -2.097, "structure_is_from": "OQMD"}], "energy_above_that_mixture_meV_per_atom": -354}, "measured": ["Measured at an unlisted temperature: a = 7.781 Å (Nowotny and Heger, Acta Crystallographica C, 1983; COD 9011344). The relaxed volume is 0.5% smaller. In the measured cell, the relaxed fractional coordinates put every atom within 0.06 Å of its measured place.", "The measured enthalpy of formation is −1.127 eV per atom, at 298 K, taken here to be of the form with space group Pa-3 (quoted by Stern, Journal of Physical and Chemical Reference Data, 1972).", "The measured bulk modulus is 33.7 GPa, at 293 K (quoted by Gjoderum-Symons, thesis, 2019).", "The measured heat capacity is 16.66 J/(K·mol of atoms), at 298 K (quoted by the CRC Handbook of Chemistry and Physics, 2000).", "The measured standard entropy is 21.62 J/(K·mol of atoms), at 298 K (quoted by the CRC Handbook of Chemistry and Physics, 2000).", "The measured static permittivity is 5.33, at 292 K, by dielectric measurement at 200 kHz (quoted by Young and Frederikse, Journal of Physical and Chemical Reference Data, 1973).", "The measured refractive index is 1.587 (Swanson and Tatge, 1953).", "The measured elastic constants are C₁₁ = 42.5 GPa, C₁₂ = 29.2 GPa and C₄₄ = 15.9 GPa, at 293 K (quoted by Gjoderum-Symons, thesis, 2019).", "A measured enthalpy of formation is usually for about 298 K, and from the elements in their standard states. It includes zero-point motion and the heat that the compound and its elements take up from 0 K, which a calculated formation energy leaves out.", "Measured: density 2.986 g/cm³ (cubic, directly measured density).", "Measured: density 2.93 g/cm³.", "Measured: formation enthalpy -978.2 kJ/mol (298 K).", "Measured: formation enthalpy -233.8 kcal/mol (298 K).", "Measured: volume 13.29 Å³/atom (173 K, diffraction).", "Measured: volume 13.23 Å³/atom (diffraction)."], "structure": {"cell": {"a": 7.767}, "sites": [["Sr", "4a", 0, 0, 0], ["N", "8c", 0.3412, 0.3412, 0.3412], ["O", "24d", 0.0273, 0.7296, 0.7806]], "relaxed_in": "r²SCAN", "before_relaxation": {"source": "a measured one from the Crystallography Open Database", "space_group": "Pa-3", "cell": {"a": 7.781}, "sites": [["Sr", "4a", 0, 0, 0], ["N", "8c", 0.3451, 0.3451, 0.3451], ["O", "24d", 0.0246, 0.7262, 0.785]]}}, "notes_on_the_results": {"notes": ["Through its 12 O, Sr shares edges with 6 N, and corners with 12 Sr. Through its 3 O, N shares edges with 3 Sr.", "The SrO₂ in the mixture lies 9 meV per atom below a measured form, which is in space group I4/mmm (COD 1010114).", "The relaxed crystal is itself among the listed phases, one from the Materials Project, and the Materials Project or the COD lists a sample in its space group.", "No moments survive from a start with parallel spins.", "The band gap is direct, at Γ."]}, "run_times": {"relaxation_and_ground_state": ["The learned potential PET-MAD, first guess at the structure, which DFT may not use (36 atoms): 12 s on 4 vCPUs (Intel Xeon).", "r²SCAN single point (36 atoms, 3×3×3 k-mesh, spin-polarised): 16 s on 4 vCPUs (AMD EPYC).", "r²SCAN single point (36 atoms, 5×5×5 k-mesh): 4 s on 16 vCPUs (AMD EPYC).", "r²SCAN relaxation (36 atoms, 3×3×3 k-mesh, 6 steps): 11 s on 16 vCPUs (AMD EPYC).", "r²SCAN single point with band energies (36 atoms, 3×3×3 k-mesh, bands at 22 k-points): 11 s on 16 vCPUs (AMD EPYC).", "r²SCAN single point with band energies (36 atoms, 3×3×3 k-mesh, bands at 2 k-points): 12 s on 4 vCPUs (AMD EPYC).", "Together these used 9.6 vCPU-minutes."]}}